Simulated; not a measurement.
{"series": "Permittivity and gap: rutile TiO₂ with 1 Al for Ti and 1 F for O in 8 formula units, in the lowest arrangement found, as a (hkl) film clamped to the lattice of RuO₂", "what_changes": "the film's plane", "about": "These values are gathered from the members' own records, and the series may have further members that aren't given here. A pair of members is compared in the methods that have both. The methods disagree on it if two put it in opposite orders, each by more than any stated margin, and it's otherwise too close to tell if one is within that margin. Signs are counted likewise. A percentage is null where the mean size is within the margin. Agreement between methods doesn't show that they're right.", "quantities": [{"quantity": "1000 over the static permittivity normal to the film", "methods_and_checks": ["DFT in VASP at 0 K, in small ordered cells, from structures that the learned potential PET-MAD proposed. Each functional has its own relaxations. A ferroelectric cell's permittivity is that of one frozen domain. So a dopant or strain that makes it more polar can lower it here, and yet raise it at room temperature, by bringing the Curie point nearer. No such permittivity has a check against measurements. Of the checks against measurements that bear on such cells, r²SCAN+rVV10 passed 1 and missed 4, as the members' records say. It missed the check of changes with doping and alloying. A doped cell is one arrangement in one shape of cell, either of which can decide the sign of a change. Undoped rutile TiO₂ is much too soft here. Its permittivity in r²SCAN+rVV10 is about 270 along a and 440 along c, against a measured 90 and 167 at room temperature, and 115 and 251 at 4 K (Samara and Peercy). So it probably turns polar too readily with strain or dopants. In PBEsol even the stress-free crystal distorts, by its vibration at (½, ½, ¼), which the real one doesn't."], "members": [{"member": "(101)", "note": "By formal charges, its ions' shifts give a polarisation in µC/cm² of 9 in r²SCAN+rVV10, 9.8 in PBEsol and 8.5 in the LDA. Its own record lists a doubt.", "r²SCAN+rVV10": 10.5, "PBEsol": 8.3, "LDA": 10.6}, {"member": "(110)", "note": "By formal charges, its ions' shifts give a polarisation in µC/cm² of 24.4 in r²SCAN+rVV10, 27.2 in PBEsol and 23.2 in the LDA. Its own record lists a doubt.", "r²SCAN+rVV10": 7.2, "PBEsol": 6.6, "LDA": 6.9}], "agreement": {"margin": 0.3, "all methods": {"on_each_member's_sign": {"agree": 2, "disagree": 0}, "on_each_pair's_order": {"agree": 1, "disagree": 0}}, "PBEsol against r²SCAN+rVV10": {"on_each_member's_sign": {"agree": 2, "disagree": 0}, "on_each_pair's_order": {"agree": 1, "disagree": 0}, "mean_difference": -1.4, "mean_absolute_difference_as_percent_of_the_mean_size": 15.8, "mean_absolute_difference_in_changes_between_members_as_percent_of_their_mean_size": 48.5}, "LDA against r²SCAN+rVV10": {"on_each_member's_sign": {"agree": 2, "disagree": 0}, "on_each_pair's_order": {"agree": 1, "disagree": 0}, "mean_difference": -0.1, "mean_absolute_difference_as_percent_of_the_mean_size": 2.3, "mean_absolute_difference_in_changes_between_members_as_percent_of_their_mean_size": 12.1}}}, {"quantity": "1000 over the mean static permittivity", "methods_and_checks": ["DFT in VASP at 0 K, in small ordered cells, from structures that the learned potential PET-MAD proposed. Each functional has its own relaxations. A ferroelectric cell's permittivity is that of one frozen domain. So a dopant or strain that makes it more polar can lower it here, and yet raise it at room temperature, by bringing the Curie point nearer. No such permittivity has a check against measurements. Of the checks against measurements that bear on such cells, r²SCAN+rVV10 passed 1 and missed 4, as the members' records say. It missed the check of changes with doping and alloying. A doped cell is one arrangement in one shape of cell, either of which can decide the sign of a change. Undoped rutile TiO₂ is much too soft here. Its permittivity in r²SCAN+rVV10 is about 270 along a and 440 along c, against a measured 90 and 167 at room temperature, and 115 and 251 at 4 K (Samara and Peercy). So it probably turns polar too readily with strain or dopants. In PBEsol even the stress-free crystal distorts, by its vibration at (½, ½, ¼), which the real one doesn't."], "members": [{"member": "(101)", "note": "By formal charges, its ions' shifts give a polarisation in µC/cm² of 9 in r²SCAN+rVV10, 9.8 in PBEsol and 8.5 in the LDA. Its own record lists a doubt.", "r²SCAN+rVV10": 11.7, "PBEsol": 10.0, "LDA": 11.6}, {"member": "(110)", "note": "By formal charges, its ions' shifts give a polarisation in µC/cm² of 24.4 in r²SCAN+rVV10, 27.2 in PBEsol and 23.2 in the LDA. Its own record lists a doubt.", "r²SCAN+rVV10": 8.5, "PBEsol": 9.0, "LDA": 7.9}], "agreement": {"margin": 0.3, "all methods": {"on_each_member's_sign": {"agree": 2, "disagree": 0}, "on_each_pair's_order": {"agree": 1, "disagree": 0}}, "PBEsol against r²SCAN+rVV10": {"on_each_member's_sign": {"agree": 2, "disagree": 0}, "on_each_pair's_order": {"agree": 1, "disagree": 0}, "mean_difference": -0.6, "mean_absolute_difference_as_percent_of_the_mean_size": 10.9, "mean_absolute_difference_in_changes_between_members_as_percent_of_their_mean_size": 68.8}, "LDA against r²SCAN+rVV10": {"on_each_member's_sign": {"agree": 2, "disagree": 0}, "on_each_pair's_order": {"agree": 1, "disagree": 0}, "mean_difference": -0.35, "mean_absolute_difference_as_percent_of_the_mean_size": 3.5, "mean_absolute_difference_in_changes_between_members_as_percent_of_their_mean_size": 15.6}}}, {"quantity": "the permittivity between fields of ±1 MV/cm normal to the film", "methods_and_checks": ["DFT in VASP at 0 K, in small ordered cells, from structures that the learned potential PET-MAD proposed. Each functional has its own relaxations. Of the checks against measurements that bear on such cells, r²SCAN+rVV10 passed none and missed 1, as the members' records say. A doped cell is one arrangement in one shape of cell, either of which can decide the sign of a change."], "members": [{"member": "(101)", "note": "Its own record lists a doubt.", "r²SCAN+rVV10": 92.9, "PBEsol": 113.0, "LDA": 92.9}, {"member": "(110)", "note": "The field switches it in r²SCAN+rVV10 and PBEsol. Its own record lists a doubt.", "r²SCAN+rVV10": 151.0, "PBEsol": 160.0, "LDA": 139.0}], "agreement": {"margin": 4.2, "all methods": {"on_each_member's_sign": {"agree": 2, "disagree": 0}, "on_each_pair's_order": {"agree": 1, "disagree": 0}}, "PBEsol against r²SCAN+rVV10": {"on_each_member's_sign": {"agree": 2, "disagree": 0}, "on_each_pair's_order": {"agree": 1, "disagree": 0}, "mean_difference": 14.5, "mean_absolute_difference_as_percent_of_the_mean_size": 11.9, "mean_absolute_difference_in_changes_between_members_as_percent_of_their_mean_size": 19.1}, "LDA against r²SCAN+rVV10": {"on_each_member's_sign": {"agree": 2, "disagree": 0}, "on_each_pair's_order": {"agree": 1, "disagree": 0}, "mean_difference": -6.0, "mean_absolute_difference_as_percent_of_the_mean_size": 4.9, "mean_absolute_difference_in_changes_between_members_as_percent_of_their_mean_size": 20.7}}}, {"quantity": "the gap, in eV", "methods_and_checks": ["DFT in VASP at 0 K, in small ordered cells, from structures that the learned potential PET-MAD proposed. Each functional has its own relaxations, but for the hybrids and any G₀W₀, which are on the r²SCAN+rVV10 structures. Of the checks against measurements that bear on such cells, HSE06 passed 1 and missed none, as the members' records say. A doped cell is one arrangement in one shape of cell, either of which can decide the sign of a change."], "members": [{"member": "(101)", "note": "Its own record lists a doubt.", "r²SCAN+rVV10": 2.47, "PBEsol": 2.1, "LDA": 2.08, "HSE06": 3.68, "dielectric-dependent hybrid": 3.47}, {"member": "(110)", "note": "Its own record lists a doubt.", "r²SCAN+rVV10": 2.49, "PBEsol": 2.13, "LDA": 2.09, "HSE06": 3.69, "dielectric-dependent hybrid": 3.47}], "agreement": {"margin": 0.02, "all methods": {"on_each_member's_sign": {"agree": 2, "disagree": 0}, "on_each_pair's_order": {"agree": 0, "disagree": 0, "too_close_to_tell": 1}}, "PBEsol against r²SCAN+rVV10": {"on_each_member's_sign": {"agree": 2, "disagree": 0}, "on_each_pair's_order": {"agree": 0, "disagree": 0, "too_close_to_tell": 1}, "mean_difference": -0.365, "mean_absolute_difference_as_percent_of_the_mean_size": 14.7, "mean_absolute_difference_in_changes_between_members_as_percent_of_their_mean_size": 50.0}, "LDA against r²SCAN+rVV10": {"on_each_member's_sign": {"agree": 2, "disagree": 0}, "on_each_pair's_order": {"agree": 0, "disagree": 0, "too_close_to_tell": 1}, "mean_difference": -0.395, "mean_absolute_difference_as_percent_of_the_mean_size": 15.9, "mean_absolute_difference_in_changes_between_members_as_percent_of_their_mean_size": 50.0}, "HSE06 against r²SCAN+rVV10": {"on_each_member's_sign": {"agree": 2, "disagree": 0}, "on_each_pair's_order": {"agree": 0, "disagree": 0, "too_close_to_tell": 1}, "mean_difference": 1.2, "mean_absolute_difference_as_percent_of_the_mean_size": 48.6, "mean_absolute_difference_in_changes_between_members_as_percent_of_their_mean_size": 50.0}, "dielectric-dependent hybrid against r²SCAN+rVV10": {"on_each_member's_sign": {"agree": 2, "disagree": 0}, "on_each_pair's_order": {"agree": 0, "disagree": 0, "too_close_to_tell": 1}, "mean_difference": 0.99, "mean_absolute_difference_as_percent_of_the_mean_size": 39.9, "mean_absolute_difference_in_changes_between_members_as_percent_of_their_mean_size": 100.0}}}]}